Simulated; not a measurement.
{"property": "binding energies and charge levels of a defect pair", "host": "wurtzite GaN", "formula": "GaN", "space_group": "P6_3mc", "defect": "In on a site of Ga next to Li on a site of Ga", "symbol": "In_Ga–Li_Ga", "method": "The defects' values and the gaps are calculated by DFT, and not measured. The main ones are the hybrid HSE06's, with r²SCAN's beside them where those were obtained. The program is the DFT code, a plane-wave PAW code, at 420 eV, with one mean-value k-point in each supercell. In every functional the cell is held at r²SCAN's lattice, and the host's sites and the distances between them are r²SCAN's. At each charge r²SCAN relaxed many starts in the small cell (sites, bonds made or broken, spins and random moves), and the best of those in the main cell. HSE06 then relaxed the best few at the charges that might be stable, with further starts where a carrier might settle on one atom. Charged cells have Kumagai and Oba's correction (Phys. Rev. B 89, 195205), by our own code, with the static permittivity. Band edges are the perfect crystal's in the same functional, a hybrid's from a coarse mesh plus r²SCAN's change to a fine one, and they aren't shifted to the measured gap. As a check of the size, r²SCAN's lowest structures were relaxed again in the large cell. There is no spin–orbit coupling, dispersion term or vibrational energy. Each run's spin is collinear and fixed. Open shells with no net spin were tried only on dangling bonds in a covalent crystal, or where some moments had turned over by themselves. Holes on separate anions were mostly tried only with parallel spins, so their net spin is undecided.", "known_error": "Against 60 measured levels of pairs, most of them in Si and none a deep one in an oxide, this method's HSE06 missed by 0.09 eV on average and by at most 0.42, so close levels or spins may be in the wrong order, and 14 of the 60 came out metastable or at or beyond a band's edge. Against 18 measured binding energies HSE06 missed by 0.21 eV on average and by at most 0.74, nearly always binding too strongly. Other functionals' values weren't checked against measurements. Levels in wide-gap oxides and nitrides are probably less sure, since they move with the share of exact exchange. The large cell moved about 95% of r²SCAN's levels and bindings by 0.09 eV or less, though it tends to move a layered host's further. Searching 61 defects again, with three times the random moves, found a lower state in HSE06 for 5 of them, by 0.2 to 0.5 eV, and at 7 of 183 stable charges.", "definitions": "The two parts are nearest neighbours of their kinds of site, and an interstitial lies beside its partner or on an atom beside it. A binding energy is the separate parts' energy less the pair's, so it's positive where they attract. At a fixed charge the parts share it in the cheapest way that their counted states allow, which may leave a hole (h⁺) or an electron (e⁻) to the crystal. At a given Fermi level each has its own stable charge, and electrons come and go at that level. A neutral defect is the lowest of its neutral state and its charged ones with their carriers given to the crystal, at the band's edge or self-trapped. Each charge has the lowest sites, shape and spin that were found for it, so a level may join states on unlike sites. Levels are thermodynamic. Stable charges, structures and unlabelled values are HSE06's. A level at or just beyond an edge is of a localised state, and may lie inside the real gap, above all where HSE06's is too narrow. Another functional's values are for the same charges, from its own valence band, and may lie outside its own gap. They're left out where no such state was obtained in it, or its lowest isn't counted. A state isn't counted if a carrier has over 30% of its weight spread on the far half of the atoms, so shallow, hydrogen-like levels are missing, and such a donor or acceptor shows as charged across the gap. Nor is one in which the host breaks down at an extreme charge, by joining its anions with more holes than the parts bring or by further atoms leaving their sites, though most that have a milder charge's shape do count, as do most pairs with v_O at +2. Such states weren't searched in full. A state's energy is its cell's less the perfect cell's, with its electrons exchanged at the valence band's top and no reservoir for its atoms. Its nearest atoms are in Å from its middle. An atom's moment is the spin in its share of the cell, which can be a neighbour's dangling bond's. A small v is a vacancy.", "notes_with_values_in_HSE06_unless_they_name_another_method": ["Some of these results are doubtful; see the notes after them."], "band_gap_eV": {"HSE06": 3.2, "r2SCAN": 2.35}, "binding_energies": {"at_fixed_charge": [{"reaction": "In_Ga(0) + Li_Ga(+1) → In_Ga–Li_Ga(+1)", "binding_eV": {"HSE06": 0.06, "r2SCAN": 0.05, "r2SCAN_in_the_large_cell": 0.03}}, {"reaction": "In_Ga(0) + Li_Ga(0) → In_Ga–Li_Ga(0)", "binding_eV": {"HSE06": 0.03, "r2SCAN": 0.05, "r2SCAN_in_the_large_cell": 0.04}}, {"reaction": "In_Ga(0) + Li_Ga(-1) → In_Ga–Li_Ga(-1)", "binding_eV": {"HSE06": 0.02, "r2SCAN": 0.04, "r2SCAN_in_the_large_cell": 0.03}}, {"reaction": "In_Ga(0) + Li_Ga(-2) → In_Ga–Li_Ga(-2)", "binding_eV": {"HSE06": 0.01, "r2SCAN": 0.01, "r2SCAN_in_the_large_cell": 0.01}}], "by_fermi_level_in_HSE06": [{"fermi_level": "the valence band's top", "reaction": "In_Ga(0) + Li_Ga(+1) → In_Ga–Li_Ga(+1)", "binding_eV": {"HSE06": 0.06}}, {"fermi_level": "mid-gap", "reaction": "In_Ga(0) + Li_Ga(-2) → In_Ga–Li_Ga(-2)", "binding_eV": {"HSE06": 0.01}}, {"fermi_level": "the conduction band's bottom", "reaction": "In_Ga(0) + Li_Ga(-2) → In_Ga–Li_Ga(-2)", "binding_eV": {"HSE06": 0.01}}], "between_neutral_defects_in_HSE06": {"binding_eV": {"HSE06": 0.03}, "with_their_carriers_in_the_crystal": []}, "further_apart_in_r2SCAN": {"charge": -2, "about": "Some pairings beyond nearest neighbours, on the nearest pair's kinds of site, each relaxed once at its spin, with no search. A negative energy means that it's bound more strongly.", "pairings": [{"sites_apart_Å": 4.5, "energy_above_the_nearest_pair_eV": {"r2SCAN": -0.05}}, {"sites_apart_Å": 4.5, "energy_above_the_nearest_pair_eV": {"r2SCAN": -0.04}}]}}, "stable_charges_in_HSE06": [1, 0, -1, -2], "charge_transition_levels": [{"transition": "(+1/0)", "above_valence_band_eV": {"HSE06": 0.07, "r2SCAN": -0.15, "r2SCAN_in_the_large_cell": -0.09}, "below_conduction_band_in_HSE06_eV": 3.12}, {"transition": "(0/-1)", "above_valence_band_eV": {"HSE06": 0.6, "r2SCAN": 0.27, "r2SCAN_in_the_large_cell": 0.25}, "below_conduction_band_in_HSE06_eV": 2.59}, {"transition": "(-1/-2)", "above_valence_band_eV": {"HSE06": 1.19, "r2SCAN": 0.76, "r2SCAN_in_the_large_cell": 0.74}, "below_conduction_band_in_HSE06_eV": 2.01}], "parts_alone": {"In_Ga": {"stable_charges_in_HSE06": [0], "charge_transition_levels": []}, "Li_Ga": {"stable_charges_in_HSE06": [1, 0, -1, -2], "charge_transition_levels": [{"transition": "(+1/0)", "above_valence_band_eV": {"HSE06": 0.05, "r2SCAN": -0.15, "r2SCAN_in_the_large_cell": -0.08}, "below_conduction_band_in_HSE06_eV": 3.15}, {"transition": "(0/-1)", "above_valence_band_eV": {"HSE06": 0.59, "r2SCAN": 0.26, "r2SCAN_in_the_large_cell": 0.24}, "below_conduction_band_in_HSE06_eV": 2.61}, {"transition": "(-1/-2)", "above_valence_band_eV": {"HSE06": 1.17, "r2SCAN": 0.72, "r2SCAN_in_the_large_cell": 0.72}, "below_conduction_band_in_HSE06_eV": 2.03}]}}, "states": [{"method": "HSE06", "charge": 2, "stable_for_fermi_levels_eV": null, "net_spin_μB": 0, "structure": "One Li lies on a 4-fold site of Ga, with 4 N at 1.95 to 2.13 Å. One In lies on a 4-fold site of Ga, with 4 N at 2.09 to 2.11 Å. Those two atoms are 3.08 Å apart.", "energy_eV": {"HSE06": 1767.637}, "of_which_Kumagai_Oba_correction_eV": 0.281}, {"method": "HSE06", "charge": 1, "stable_for_fermi_levels_eV": [0.0, 0.07], "net_spin_μB": 3, "structure": "One In lies on a 4-fold site of Ga, with 4 N at 2.09 to 2.13 Å. One Li lies on a 4-fold site of Ga, with 4 N at 1.95 to 2.16 Å. Those two atoms are 3.21 Å apart. Its largest moments, in μB, are 0.73 on N, 0.73 on N, 0.73 on N, 0.17 on N and 0.13 on Li.", "energy_eV": {"HSE06": 1766.486}, "of_which_Kumagai_Oba_correction_eV": 0.11, "nearest_atoms": ["In 0.79 0.45 1.33", "Li -0.79 -0.45 -1.33", "N -0.92 -0.53 0.62", "N 0.83 2.46 0.70", "N 2.55 -0.52 0.70", "N -2.54 0.57 -1.91", "N -0.77 -2.49 -1.91", "N 0.82 0.47 3.45", "N 1.02 0.58 -1.90"], "next_state_found": {"method": "HSE06", "higher_by_eV": {"HSE06": 0.0}, "net_spin_μB": 1, "structure": "One In lies on a 4-fold site of Ga, with 4 N at 2.09 to 2.13 Å. One Li lies on a 4-fold site of Ga, with 4 N at 1.92 to 2.17 Å. Those two atoms are 3.18 Å apart. Its largest moments, in μB, are 0.74 on N, 0.73 on N and -0.73 on N. With opposed moments it may be a broken-symmetry stand-in, in which case the true spin state and the gaps to other spins may differ."}}, {"method": "HSE06", "charge": 0, "stable_for_fermi_levels_eV": [0.07, 0.6], "net_spin_μB": 2, "structure": "One Li lies on a 4-fold site of Ga, with 4 N at 1.91 to 2.26 Å. One In lies on a 4-fold site of Ga, with 4 N at 2.08 to 2.12 Å. Those two atoms are 3.06 Å apart. Its largest moments, in μB, are 0.75 on N and 0.74 on N.", "energy_eV": {"HSE06": 1766.561}, "of_which_Kumagai_Oba_correction_eV": 0, "nearest_atoms": ["Li 0.76 -0.50 1.23", "In -0.76 0.50 -1.23", "N -0.79 0.55 0.85", "N 0.84 -2.32 0.64", "N 0.95 -0.49 -1.99", "N -2.48 -0.47 -1.98", "N -0.77 2.48 -1.98", "N 0.81 -0.40 3.47", "N 2.60 0.62 0.58"], "next_state_found": {"method": "HSE06", "higher_by_eV": {"HSE06": 0.04}, "net_spin_μB": 2, "structure": "One Li lies on a 4-fold site of Ga, with 4 N at 1.91 to 2.27 Å. One In lies on a 4-fold site of Ga, with 4 N at 2.09 to 2.11 Å. Those two atoms are 3.37 Å apart. Its largest moments, in μB, are 0.75 on N and 0.74 on N."}}, {"method": "HSE06", "charge": -1, "stable_for_fermi_levels_eV": [0.6, 1.19], "net_spin_μB": 1, "structure": "One In lies on a 4-fold site of Ga, with 4 N at 2.08 to 2.13 Å. One Li lies on a 4-fold site of Ga, with 4 N at 1.95 to 2.36 Å. Those two atoms are 3.00 Å apart. Its largest moments, in μB, are 0.77 on N.", "energy_eV": {"HSE06": 1767.163}, "of_which_Kumagai_Oba_correction_eV": 0.22, "nearest_atoms": ["In -0.80 0.46 -1.18", "Li 0.80 -0.46 1.18", "N -0.87 0.50 0.90", "N 0.76 -2.36 0.68", "N 2.43 0.52 0.68", "N 0.90 -0.52 -1.94", "N -2.53 -0.51 -1.94", "N -0.82 2.45 -1.94", "N 0.76 -0.44 3.53"], "next_state_found": {"method": "HSE06", "higher_by_eV": {"HSE06": 0.03}, "net_spin_μB": 1, "structure": "One In lies on a 4-fold site of Ga, with 4 N at 2.06 to 2.15 Å. One Li lies on a 4-fold site of Ga, with 4 N at 1.95 to 2.36 Å. Those two atoms are 3.05 Å apart. Its largest moments, in μB, are 0.79 on N."}}, {"method": "HSE06", "charge": -2, "stable_for_fermi_levels_eV": [1.19, 3.2], "net_spin_μB": 0, "structure": "One In lies on a 4-fold site of Ga, with 4 N at 2.05 to 2.13 Å. One Li lies on a 4-fold site of Ga, with 4 N at 2.00 to 2.04 Å. Those two atoms are 3.14 Å apart.", "energy_eV": {"HSE06": 1768.351}, "of_which_Kumagai_Oba_correction_eV": 0.74, "nearest_atoms": ["In -0.79 0.45 -1.28", "Li 0.79 -0.45 1.28", "N -0.89 0.51 0.77", "N 0.78 -0.45 3.31", "N 2.44 0.52 0.57", "N 0.77 -2.37 0.57", "N 0.91 -0.52 -2.05", "N -2.53 -0.51 -2.04", "N -0.82 2.45 -2.04"]}], "search": {"charges_tried": [-4, -3, -2, -1, 0, 1, 2, 3, 4], "r2SCAN_relaxations_in_the_small_cell": 425, "r2SCAN_relaxations_in_the_main_cell": 37, "HSE06_relaxations": 27}, "host_crystal": {"lattice": "relaxed in r²SCAN", "primitive_cell_Å": ["3.1830 0.0000 0.0000", "-1.5915 2.7566 0.0000", "0.0000 0.0000 5.1833"], "atoms_Å": ["Ga 0.0000 1.8377 0.0001", "Ga 1.5915 0.9189 2.5917", "N 0.0000 1.8377 1.9530", "N 1.5915 0.9189 4.5447"], "static_permittivity_in_r2SCAN_xx_yy_zz": [9.6, 9.6, 10.6], "supercells": {"small": {"atoms": 72, "nearest_image_Å": 9.9}, "main": {"atoms": 156, "nearest_image_Å": 12.6, "matrix": [[3, -1, 1], [-2, -3, 2], [1, -2, -2]], "k_point": [0.23, 0.27, 0.25]}, "large": {"atoms": 312, "nearest_image_Å": 16.4}}}, "notes_on_the_results": {"notes_with_values_in_HSE06_unless_they_name_another_method": ["In_Ga–Li_Ga(+1) has another spin within 0.1 eV, so its spin is undecided.", "In_Ga–Li_Ga(+3) has a state in which atoms of the host have joined or left their sites to take the further holes, which isn't counted. It would lie under the less positive charges for a Fermi level below 0.22 eV.", "In_Ga–Li_Ga(+4) has a state in which atoms of the host have joined or left their sites to take the further holes, which isn't counted. It would lie under the less positive charges for a Fermi level below 0.10 eV.", "Li_Ga(+1) has another spin within 0.1 eV, so its spin is undecided.", "Li_Ga(+3) has a state in which atoms of the host have joined or left their sites to take the further holes, which isn't counted. It would lie under the less positive charges for a Fermi level below 0.22 eV.", "Li_Ga(+4) has a state in which atoms of the host have joined or left their sites to take the further holes, which isn't counted. It would lie under the less positive charges for a Fermi level below 0.18 eV."]}, "run_times": ["search of many r²SCAN relaxations, four at a time, in the small cell, 12 runs (72 atoms): 372 to 1,468 s each on 16 vCPUs (AMD EPYC, Intel Xeon).", "r²SCAN relaxation, in the main cell, 42 runs: 49 to 486 s each on 8 vCPUs (AMD EPYC, Intel Xeon).", "HSE06 band edges, in the primitive cell (4 atoms): 11 s on 32 vCPUs (AMD EPYC).", "r²SCAN band edges, in the primitive cell, 2 runs (4 atoms): 6 to 9 s each on 32 vCPUs (AMD EPYC).", "HSE06 relaxation, in the main cell, 28 runs: 6 to 25 s each on one H100.", "r²SCAN relaxation, in the large cell: 58 s on 32 vCPUs (AMD EPYC).", "r²SCAN relaxation, in the large cell, 4 runs: 6 to 12 s each on one H100."]}